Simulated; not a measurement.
{"formula": "NbIrAuZn", "space_group": "P4mm", "property": "Mössbauer parameters", "of": {"nucleus": "193Ir"}, "method": {"name": "r²SCAN", "program": "dft", "known_error": "These runs use's own PAW data, which differ from the ground state's."}, "notes": ["Spin–orbit coupling is left out, which can move the gradients at and beside Ir and Au. In our tests it moved some heavy elements' by next to nothing, and Bi's in Bi₂Se₃ by over half."], "values": {"sites": {"Ir": {"isomer_shift_mm_per_s": 0.46, "quadrupole_splitting_mm_per_s": 1.51, "Vzz_1e21_V_per_m2": 9.78, "asymmetry": 0, "Vzz_axis": "along c"}}}, "structure": {"cell": {"a": 2.919, "c": 7.333}, "sites": [["Nb", "1a", 0, 0, 0], ["Ir", "1b", 0.5, 0.5, 0.2423], ["Au", "1b", 0.5, 0.5, 0.712], ["Zn", "1a", 0, 0, 0.464]], "relaxed_in": "r²SCAN", "starting_structure": "a calculated one from the Alexandria database"}, "ground_state": {"method": "r²SCAN", "program": "dft", "energy_above_hull_meV_per_atom": 36, "magnetic_order": "none"}, "notes_on_the_results": {"notes": ["The parameters are for atoms at rest. Velocities are for the γ ray of 73 keV. The splitting has the sign of eQVzz, for the ground level's tabulated quadrupole moment Q of +751 mb (Stone, IAEA, INDC(NDS)-0833, 2021).", "By Löwdin's projections in the DFT code, Ir's d orbitals hold 8.14 electrons, and dxy + dx²−y² − (dxz + dyz)/2 − dz² is −0.06, with z along the axis of Vzz. These counts move charge from anions to cations, so they compare only between sites with like neighbours, and to about 0.03 electron. A positive imbalance makes Vzz more positive, but uneven p orbitals, which aren't counted, often outweigh it.", "The isomer shift is against Ir metal, from the density at the nucleus by a straight line that is fitted to the measured shifts of 7 sites. So few sites make the known error itself unsure, and five of them are complex ions, which we calculated in salts of our own choice."]}, "run_times": {"this_property": ["r²SCAN single point with electric field gradients (4 atoms, 15,884 k-points): 86 s on 4 vCPUs (Intel Xeon).", "r²SCAN single point with electric field gradients on a coarser k-mesh as a check (4 atoms, 6,272 k-points): 67 s on 4 vCPUs (Intel Xeon).", "r²SCAN single point (4 atoms, 3,380 k-points): 32 s on 4 vCPUs (AMD EPYC).", "Together these used 12 vCPU-minutes."]}}